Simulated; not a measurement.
{"series": "Reduction of Mo(VI) with 5 × fluoride, at a net charge of q, to Mo(V), with a proton for each electron", "what_changes": "the net charge q, by protons", "about": "These values are gathered from the members' own records, and the series may have further members that aren't given here. A pair of members is compared in the methods that have both. The methods disagree on it if two put it in opposite orders, each by more than any stated margin, and it's otherwise too close to tell if one is within that margin. Signs are counted likewise. A percentage is null where the mean size is within the margin. Agreement between methods doesn't show that they're right.", "quantities": [{"quantity": "standard potential against the hydrogen electrode, in V, with no outer waters", "methods_and_checks": ["Single points in def2-TZVPD and SMD water, with any CCSD(T) in a local approximation (DLPNO) and near its basis limit, on B3LYP-D4's structures and vibrations of the lowest forms that a learned potential proposed, at 25 °C. Each species' form was chosen by ωB97M-V, allowing for outer waters, and so needn't be its lowest without them, or in another method. Against 76 potentials that were measured, or follow from measured constants, ωB97M-V's values with no outer waters were 0.47 V off on average (83% of their mean size), with a mean error of +0.43. The other methods' average misses were: PBE0-D3(BJ) 0.36, r²SCAN-D4 0.27, LC-ωPBE-D3(BJ) 0.44, CCSD(T) 0.29 (on 12). Between like-charged cases that differ only in the ion or the ligand, the 104 changes were off by 29% of their measured mean size, and 99% of the 83 of 0.2 V or more had the right sign. Within one oxidation state, the 46 changes were off by 18% of their measured mean size, and 100% of the 35 of 0.2 V or more had the right sign. The check of ωB97M-V, whose marks were 0.3 V, 50% and 85%, was missed."], "members": [{"member": "q = 0", "note": "[MoOF₄(HF)] + H⁺ + e⁻ ⇌ [MoF₅(H₂O)].", "ωB97M-V": 0.48, "PBE0-D3(BJ)": 0.38, "r²SCAN-D4": 0.07, "LC-ωPBE-D3(BJ)": 0.61}, {"member": "q = −1", "note": "[MoOF₅]⁻ + H⁺ + e⁻ ⇌ [MoF₅(OH)]⁻.", "ωB97M-V": 0.28, "PBE0-D3(BJ)": 0.15, "r²SCAN-D4": -0.25, "LC-ωPBE-D3(BJ)": 0.35}, {"member": "q = −2", "note": "[MoOF₅(OH)]²⁻ + H⁺ + e⁻ ⇌ [MoOF₅]²⁻ + H₂O.", "ωB97M-V": 1.57, "PBE0-D3(BJ)": 1.45, "r²SCAN-D4": 0.87, "LC-ωPBE-D3(BJ)": 1.74}], "agreement": {"margin": 0.05, "all methods": {"on_each_member's_sign": {"agree": 2, "disagree": 1}, "on_each_pair's_order": {"agree": 3, "disagree": 0}}, "PBE0-D3(BJ) against ωB97M-V": {"on_each_member's_sign": {"agree": 3, "disagree": 0}, "on_each_pair's_order": {"agree": 3, "disagree": 0}, "mean_difference": -0.117, "mean_absolute_difference_as_percent_of_the_mean_size": 15.0, "mean_absolute_difference_in_changes_between_members_as_percent_of_their_mean_size": 2.3}, "r²SCAN-D4 against ωB97M-V": {"on_each_member's_sign": {"agree": 2, "disagree": 1}, "on_each_pair's_order": {"agree": 3, "disagree": 0}, "mean_difference": -0.547, "mean_absolute_difference_as_percent_of_the_mean_size": 70.4, "mean_absolute_difference_in_changes_between_members_as_percent_of_their_mean_size": 22.5}, "LC-ωPBE-D3(BJ) against ωB97M-V": {"on_each_member's_sign": {"agree": 3, "disagree": 0}, "on_each_pair's_order": {"agree": 3, "disagree": 0}, "mean_difference": 0.123, "mean_absolute_difference_as_percent_of_the_mean_size": 15.9, "mean_absolute_difference_in_changes_between_members_as_percent_of_their_mean_size": 7.8}}}]}